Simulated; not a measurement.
{"formula": "Tl3PaPu2S6", "space_group": "C2/m", "property": "Bader charges", "method": {"name": "r²SCAN+rVV10, with Bader's analysis of the density", "program": "our DFT code", "known_error": "In our tests on over 100 crystals, our DFT code's and VASP's mean charges of an element differed by 0.01 e in the median, and by about 0.3 e at most, in perchlorates, where our DFT code's match a calculation with all the electrons."}, "notes": ["A Bader charge is not an oxidation state: in a salt it's usually smaller, and in an alloy it also counts how the atoms share the space.", "Our own script averages the atoms' charges, and gives any maximum of the density on a bond between two like atoms of a non-metal or metalloid to those atoms.", "Electrons between the atoms, as in an electride, count as an atom's unless the density has a maximum there.", "The values leave out spin–orbit coupling.", "The remaining notes are on the crystal's structure and ground state.", "Few compounds of Pa have been made, so a missing competing phase is likelier than usual.", "A partly filled 5f shell has several states in r²SCAN, and a calculation can end in one that is up to 0.1 eV per atom above the lowest, with another gap and another ranking of the magnetic orders.", "The ground state's moments on protactinium and plutonium are the spins alone, without the orbital moments that spin–orbit coupling brings. The real moments on protactinium and plutonium, and their order, may be quite different, or they may vanish.", "r²SCAN puts the filled 5f levels of protactinium and plutonium too high and the empty ones too low, which can close a gap.", "r²SCAN+rVV10 can give a metal moments that are too large, or that the real one lacks, and can choose the wrong order."], "caution": "The crystal's structure or ground state is in some doubt; see the notes after the results.", "values": {"mean_charges_e": {"Tl": 0.58, "Pa": 2.16, "Pu": 1.69, "S": -1.22}, "mean_basin_volumes_Å3": {"Tl": 30.4, "Pa": 20.3, "Pu": 21.3, "S": 28.2}}, "structure": {"cell": {"a": 7.111, "b": 12.28, "c": 7.767, "beta": 107.65}, "sites": [["Tl", "2a", 0, 0, 0], ["Tl", "4g", 0, 0.3313, 0], ["Pa", "2d", 0, 0.5, 0.5], ["Pu", "4h", 0, 0.1654, 0.5], ["S", "4i", 0.2461, 0, 0.7052], ["S", "8j", 0.2285, 0.338, 0.7005]], "relaxed_in": "r²SCAN+rVV10", "starting_structure": "a calculated one from the Alexandria database"}, "ground_state": {"method": "r²SCAN+rVV10", "program": "our DFT code", "energy_above_hull_meV_per_atom": 54, "magnetic_order": "antiferromagnetic", "kind_of_order_is_decided_in_this_method": false}, "notes_on_the_results": {"notes": ["The remaining notes are on the crystal's structure and ground state.", "The magnetic order is undecided, since the lowest states are too close to rank with confidence.", "Spin–orbit coupling takes the ground state's density of states at the Fermi level from 0.64 to 0.51 per eV per atom."]}, "run_times": {"this_property": ["Our DFT code, r²SCAN+rVV10 single point with Bader charges (24 atoms, 147 k-points, spin-polarised): 7.3 min on 32 vCPUs (AMD EPYC)."]}}